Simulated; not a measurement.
{"formula": "BiMgFe2O6", "space_group": "R3", "property": "Bader charges", "method": {"name": "r²SCAN+U (U = 2.5 eV on Fe), with Bader's analysis of the density", "program": "our DFT code", "known_error": "In our tests on over 100 crystals, our DFT code's and VASP's mean charges of an element differed by 0.01 e in the median, and by about 0.3 e at most, in perchlorates, where our DFT code's match a calculation with all the electrons."}, "notes": ["Sites are numbered by element in the order of the structure's list, and are given only where an element's atoms differ by 0.05 e or more.", "A Bader charge is not an oxidation state: in a salt it's usually smaller, and in an alloy it also counts how the atoms share the space.", "Our own script averages the atoms' charges, and gives any maximum of the density on a bond between two like atoms of a non-metal or metalloid to those atoms.", "Electrons between the atoms, as in an electride, count as an atom's unless the density has a maximum there.", "The values leave out spin–orbit coupling.", "The remaining notes are on the crystal's structure and ground state.", "r²SCAN+U can choose the wrong magnetic order, or give one to a crystal that really has none."], "caution": "The crystal's structure or ground state is in some doubt; see the notes after the results.", "values": {"mean_charges_e": {"Bi": 2.17, "Mg": 1.76, "Fe": 1.9, "O": -1.29}, "charges_of_unlike_sites_e": {"O1": -1.32, "O2": -1.25}, "mean_basin_volumes_Å3": {"Bi": 15.2, "Mg": 4.9, "Fe": 7.7, "O": 12.9}}, "structure": {"cell": {"a": 5.295, "c": 13.976}, "sites": [["Bi", "3a", 0, 0, 0], ["Mg", "3a", 0, 0, 0.4919], ["Fe", "3a", 0, 0, 0.2775], ["Fe", "3a", 0, 0, 0.7848], ["O", "9b", 0.0203, 0.6428, 0.5492], ["O", "9b", 0.0208, 0.4052, 0.051]], "relaxed_in": "r²SCAN+U (U = 2.5 eV on Fe)", "starting_structure": "a calculated one from the Alexandria database"}, "ground_state": {"method": "r²SCAN+U", "program": "our DFT code", "energy_above_hull_meV_per_atom": 85, "magnetic_order": "ferrimagnetic"}, "notes_on_the_results": {"notes": ["The remaining notes are on the crystal's structure and ground state.", "The crystal comes out as a metal with its U, which suits insulators: a U favours moments, and an order of charges or orbitals that would open a gap can be missed."]}, "run_times": {"this_property": ["Our DFT code, r²SCAN+U single point with Bader charges (10 atoms, 800 k-points, spin-polarised): 35 s on 16 vCPUs (AMD EPYC)."]}}